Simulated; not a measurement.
{"series": "Binding of S₂O₃²⁻, to give Ag(I) with n × thiosulfate, at a net charge of +1 − 2n", "what_changes": "the number of ligands, n", "about": "These values are gathered from the members' own records, and the series may have further members that aren't given here. A pair of members is compared in the methods that have both. The methods disagree on it if two put it in opposite orders, each by more than any stated margin, and it's otherwise too close to tell if one is within that margin. Signs are counted likewise. A percentage is null where the mean size is within the margin. Agreement between methods doesn't show that they're right.", "quantities": [{"quantity": "log₁₀ K of binding, with 12 outer waters", "methods_and_checks": ["Single points in def2-TZVPD and SMD water, with any CCSD(T) in a local approximation (DLPNO) and near its basis limit, on B3LYP-D4's structures and vibrations of the lowest forms that a learned potential proposed, at 25 °C. Any CCSD(T) has ωB97M-V's outer waters. All methods share their arrangements, which scatter by about 6 kJ/mol a solute, so small differences between members may be chance. Against 553 binding constants that were measured, or follow from measured constants, ωB97M-V's values with 12 outer waters were 2.5 powers of ten off on average (50% of their mean size), with a mean error of +1.8. The other methods' average misses were: PBE0-D3(BJ) 3.3, r²SCAN-D4 2.9, CCSD(T) 2.5 (on 131). Between like-charged cases that differ only in the ion or the ligand, the 2741 changes were off by 67% of their measured mean size, and 92% of the 1754 of a power of ten or more had the right sign. Within one oxidation state, the 2708 changes were off by 67% of their measured mean size, and 92% of the 1736 of a power of ten or more had the right sign. The check of ωB97M-V, whose marks were 2 powers of ten, 50% and 85%, was missed."], "members": [{"member": "n = 1", "note": "[Ag(H₂O)₄]⁺ + S₂O₃²⁻ ⇌ [Ag(S₂O₃)(H₂O)]⁻ + 3 H₂O. Its record lists a doubt.", "ωB97M-V": 5.6, "PBE0-D3(BJ)": 8.7, "r²SCAN-D4": 7.6}, {"member": "n = 2", "note": "[Ag(S₂O₃)(H₂O)]⁻ + S₂O₃²⁻ ⇌ [Ag(S₂O₃)₂]³⁻ + H₂O.", "ωB97M-V": 9.7, "PBE0-D3(BJ)": 10.6, "r²SCAN-D4": 10.3}], "agreement": {"margin": 0.5, "all methods": {"on_each_member's_sign": {"agree": 2, "disagree": 0}, "on_each_pair's_order": {"agree": 1, "disagree": 0}}, "PBE0-D3(BJ) against ωB97M-V": {"on_each_member's_sign": {"agree": 2, "disagree": 0}, "on_each_pair's_order": {"agree": 1, "disagree": 0}, "mean_difference": 2.0, "mean_absolute_difference_as_percent_of_the_mean_size": 26.1, "mean_absolute_difference_in_changes_between_members_as_percent_of_their_mean_size": 53.7}, "r²SCAN-D4 against ωB97M-V": {"on_each_member's_sign": {"agree": 2, "disagree": 0}, "on_each_pair's_order": {"agree": 1, "disagree": 0}, "mean_difference": 1.3, "mean_absolute_difference_as_percent_of_the_mean_size": 17.0, "mean_absolute_difference_in_changes_between_members_as_percent_of_their_mean_size": 34.1}}}, {"quantity": "log₁₀ K of binding, with no outer waters", "methods_and_checks": ["Single points in def2-TZVPD and SMD water, with any CCSD(T) in a local approximation (DLPNO) and near its basis limit, on B3LYP-D4's structures and vibrations of the lowest forms that a learned potential proposed, at 25 °C. Each species' form was chosen by ωB97M-V, allowing for outer waters, and so needn't be its lowest without them, or in another method. Against 553 binding constants that were measured, or follow from measured constants, ωB97M-V's values with no outer waters were 9.3 powers of ten off on average (185% of their mean size), with a mean error of +9.3. The other methods' average misses were: PBE0-D3(BJ) 10.0, r²SCAN-D4 10.1, LC-ωPBE-D3(BJ) 10.4, CCSD(T) 9.1 (on 188). Between like-charged cases that differ only in the ion or the ligand, the 2741 changes were off by 121% of their measured mean size, and 93% of the 1754 of a power of ten or more had the right sign. Within one oxidation state, the 2708 changes were off by 120% of their measured mean size, and 93% of the 1736 of a power of ten or more had the right sign. The check of ωB97M-V, whose marks were 2 powers of ten, 50% and 85%, was missed."], "members": [{"member": "n = 1", "note": "[Ag(H₂O)₅]⁺ + S₂O₃²⁻ ⇌ [Ag(S₂O₃)(H₂O)]⁻ + 4 H₂O. Its record lists a doubt.", "ωB97M-V": 15.8, "PBE0-D3(BJ)": 19.2, "r²SCAN-D4": 18.5, "LC-ωPBE-D3(BJ)": 18.5, "CCSD(T)": 20.4}, {"member": "n = 2", "note": "[Ag(S₂O₃)(H₂O)]⁻ + S₂O₃²⁻ ⇌ [Ag(S₂O₃)₂]³⁻ + H₂O.", "ωB97M-V": 10.8, "PBE0-D3(BJ)": 12.5, "r²SCAN-D4": 13.1, "LC-ωPBE-D3(BJ)": 12.2}], "agreement": {"margin": 0.5, "all methods": {"on_each_member's_sign": {"agree": 2, "disagree": 0}, "on_each_pair's_order": {"agree": 1, "disagree": 0}}, "PBE0-D3(BJ) against ωB97M-V": {"on_each_member's_sign": {"agree": 2, "disagree": 0}, "on_each_pair's_order": {"agree": 1, "disagree": 0}, "mean_difference": 2.55, "mean_absolute_difference_as_percent_of_the_mean_size": 19.2, "mean_absolute_difference_in_changes_between_members_as_percent_of_their_mean_size": 34.0}, "r²SCAN-D4 against ωB97M-V": {"on_each_member's_sign": {"agree": 2, "disagree": 0}, "on_each_pair's_order": {"agree": 1, "disagree": 0}, "mean_difference": 2.5, "mean_absolute_difference_as_percent_of_the_mean_size": 18.8, "mean_absolute_difference_in_changes_between_members_as_percent_of_their_mean_size": 8.0}, "LC-ωPBE-D3(BJ) against ωB97M-V": {"on_each_member's_sign": {"agree": 2, "disagree": 0}, "on_each_pair's_order": {"agree": 1, "disagree": 0}, "mean_difference": 2.05, "mean_absolute_difference_as_percent_of_the_mean_size": 15.4, "mean_absolute_difference_in_changes_between_members_as_percent_of_their_mean_size": 26.0}}}, {"quantity": "the product's shortest bond from the centre to that ligand, in Å", "methods_and_checks": ["B3LYP-D4 in C-PCM water, with no outer waters. Each species' form was chosen by ωB97M-V, allowing for outer waters, and so needn't be its lowest without them, or in another method."], "members": [{"member": "n = 1", "note": "In [Ag(S₂O₃)(H₂O)]⁻.", "B3LYP-D4": 2.357}, {"member": "n = 2", "note": "In [Ag(S₂O₃)₂]³⁻.", "B3LYP-D4": 2.391}]}]}